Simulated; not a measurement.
{"formula": "Ca3Pd8Zn", "space_group": "R3m", "property": "orbital make-up of the electronic states", "method": {"name": "r²SCAN, with Löwdin's projections of the states", "program": "our DFT code", "known_error": "In our tests on 61 crystals, our DFT code and VASP agreed within 0.05 eV on a centre and 1 point on a share nine times in ten, but another choice of orbitals often changes a share by 10 to 60% of itself, and typically moves a centre by 0.1 eV, or by 0.3 for an early metal's d and 0.7 for a metal's p."}, "notes": ["Our DFT code projects the states on free atoms' orbitals, made orthogonal by Löwdin's method, and our own script averages over energy, so counts and shares are approximate.", "A shell's centre is the mean energy of the middle 80% of its filled states, over all its element's atoms, and its marks are the means around their 10% and 90% points. Its count includes its share of the bonds, so a formally empty shell has one too.", "In our tests against measurement (in arXiv:1505.05245 and arXiv:2007.11150), r²SCAN put the d states of Zn and Cd 1.6 to 3.2 eV too high.", "Energies are from the Fermi level, and states are counted down to −12 eV, or −17 for Zn 3d. A shell may have gaps between its marks, so its centre is a mean and needn't be a level. Weight in a distant band can pull a mark far out, and the centre too.", "Densities of states are of both spins, and are converged to about 5%, except beside narrow peaks and in dips. Those at the Fermi level are averaged over about 0.1 eV, so beside a steep edge they take in its tail.", "The rest of the states lies in shells that aren't named, such as most elements' outer s, or in no orbital, as between the atoms. Most metals' empty p shells aren't projected on, so their neighbours' counts and shares take in part of that weight.", "The empty d shell of Ca is projected on for the shares, and not for the counts.", "The d shell of Ca is wide enough to take in part of the neighbours' states, so its weight at the Fermi level can be too high."], "values": {"filled_shells": {"Pd 4d": {"electrons_per_atom": 9.5, "centre_eV": -2.7, "lower_mark_eV": -4.3, "upper_mark_eV": -1.1}, "Zn 3d": {"electrons_per_atom": 10.0, "centre_eV": -7.1, "lower_mark_eV": -7.1, "upper_mark_eV": -7.1}}, "states_at_the_fermi_level_per_eV_per_atom": 0.61, "mean_states_per_eV_per_atom_in_ranges_from_the_fermi_level": {"−1.5 to 0 eV": 0.9, "−0.3 to 0 eV": 0.62, "0 to 0.3 eV": 0.47, "0 to 1.5 eV": 0.36}, "shares_at_the_fermi_level_percent": {"Pd 4d": 63, "Ca 3d": 11, "the rest": 26}, "states_at_the_fermi_level_per_eV_per_atom_of_its_element": {"Ca 3d": 0.28, "Pd 4d": 0.57, "Zn 3d": 0.004}}, "structure": {"cell": {"a": 5.367, "c": 26.225}, "sites": [["Ca", "3a", 0, 0, 0], ["Ca", "3a", 0, 0, 0.1294], ["Ca", "3a", 0, 0, 0.5152], ["Pd", "3a", 0, 0, 0.3165], ["Pd", "3a", 0, 0, 0.8172], ["Pd", "9b", 0.1677, 0.8323, 0.3993], ["Pd", "9b", 0.1665, 0.8335, 0.9014], ["Zn", "3a", 0, 0, 0.6422]], "relaxed_in": "r²SCAN", "starting_structure": "a guess, made by putting other elements into a known structure and scaling its cell"}, "ground_state": {"method": "r²SCAN", "program": "our DFT code", "energy_above_hull_meV_per_atom": 82, "magnetic_order": "none"}, "notes_on_the_results": {"notes": ["Within 1.5 eV of the Fermi level the density of states, per eV and atom and averaged over about 0.1 eV, is highest (2.87) at the lower end of that range. Within 1.5 eV of the Fermi level it is lowest (0.23) at +0.40 eV."]}, "run_times": {"this_property": ["Our DFT code, r²SCAN single point with density of states, 2 runs (12 atoms, 8×8×8 k-mesh, 14×14×14 k-mesh for the density of states): 55 to 59 s each on 16 vCPUs (AMD EPYC).", "Of these, the runs added for the analysis of the shells (methods run: r²SCAN) used 15 vCPU-minutes.", "Of these, the runs added for the analysis of the Fermi level (methods run: r²SCAN) used 16 vCPU-minutes.", "A calculation may also rest on runs that weren't added for it."]}}